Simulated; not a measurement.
{"formula": "Hf4RhIr3", "space_group": "I4/mmm", "property": "Mössbauer parameters", "of": {"nucleus": "193Ir"}, "method": {"name": "r²SCAN", "program": "dft", "known_error": "These runs use's own PAW data, which differ from the ground state's."}, "notes": ["Spin–orbit coupling is left out, which can move the gradients at and beside Hf and Ir. In our tests it moved some heavy elements' by next to nothing, and Bi's in Bi₂Se₃ by over half."], "values": {"sites": {"Ir1": {"isomer_shift_mm_per_s": 2.01, "quadrupole_splitting_mm_per_s": 0.75, "Vzz_1e21_V_per_m2": 4.86, "asymmetry": 0, "Vzz_axis": "along c"}, "Ir2": {"isomer_shift_mm_per_s": 1.59, "quadrupole_splitting_mm_per_s": -1.26, "Vzz_1e21_V_per_m2": -8.17, "asymmetry": 0, "Vzz_axis": "along c"}}, "mean_isomer_shift_mm_per_s": 1.73}, "structure": {"cell": {"a": 4.551, "c": 13.527}, "sites": [["Hf", "8g", 0, 0.5, 0.1245], ["Rh", "2a", 0, 0, 0], ["Ir", "2b", 0, 0, 0.5], ["Ir", "4e", 0, 0, 0.2337]], "relaxed_in": "r²SCAN", "starting_structure": "a calculated one from the Alexandria database"}, "ground_state": {"method": "r²SCAN", "program": "dft", "energy_above_hull_meV_per_atom": 88, "magnetic_order": "none"}, "notes_on_the_results": {"notes": ["The parameters are for atoms at rest. Velocities are for the γ ray of 73 keV. The splitting has the sign of eQVzz, for the ground level's tabulated quadrupole moment Q of +751 mb (Stone, IAEA, INDC(NDS)-0833, 2021). A site's number counts its element's sites in the structure's order.", "By Löwdin's projections in the DFT code, Ir1's d orbitals hold 8.01 electrons, and dxy + dx²−y² − (dxz + dyz)/2 − dz² is −0.10, with z along the axis of Vzz; Ir2's d orbitals hold 7.99 electrons, and dxy + dx²−y² − (dxz + dyz)/2 − dz² is −0.05, with z along the axis of Vzz. These counts move charge from anions to cations, so they compare only between sites with like neighbours, and to about 0.03 electron. A positive imbalance makes Vzz more positive, but uneven p orbitals, which aren't counted, often outweigh it.", "The isomer shift is against Ir metal, from the density at the nucleus by a straight line that is fitted to the measured shifts of 7 sites. So few sites make the known error itself unsure, and five of them are complex ions, which we calculated in salts of our own choice."]}, "run_times": {"this_property": ["r²SCAN single point with electric field gradients (8 atoms, 3,087 k-points): 2.5 min on 4 vCPUs (Intel Xeon).", "r²SCAN single point with electric field gradients on a coarser k-mesh as a check (8 atoms, 1,600 k-points): 59 s on 4 vCPUs (Intel Xeon).", "r²SCAN single point (8 atoms, 800 k-points): 26 s on 4 vCPUs (AMD EPYC).", "Together these used 15 vCPU-minutes."]}}